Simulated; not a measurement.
{"formula": "Ag2SnGeS4", "space_group": "Pmn2_1", "property": "point defect", "of": {"defect": "Sn on Ag's site"}, "method": {"name": "r²SCAN supercell at one k-point, searched from several starting structures in PBEsol, corrected for its size, and set against HSE06's band edges", "program": "VASP 6.6.1, with our DFT code for the band edges and the permittivity, and pydefect 0.10.1 for the correction"}, "notes": ["Charges from +3 to +1 were calculated, in a supercell of 64 atoms whose images lie 12.5 Å apart. There, at one mean-value k-point, away from Γ, VASP relaxed twelve defect structures with PBEsol, and then, with r²SCAN, the best at each charge that the defect held. A relaxation stops, often at its first step in the second functional, once it is predicted to gain under 4 meV more in the first or 8 meV in the second, and that gain is counted. One that runs out of steps may have up to 50 meV left. The size correction (after Kumagai and Oba) uses a static permittivity of 10 to 25 by axis.", "Only the nearest neighbours are listed, so longer bonds may be left out.", "The remaining notes are on the crystal's structure and ground state.", "r²SCAN puts Cu's and Ag's filled d levels too high, so such a compound's gap is typically 0.6 to 1.1 eV too narrow, and can close."], "caution": "Some of these results are doubtful; see the notes after them.", "values": {"host_band_gap_eV": 2.19, "stable_charges": [1, 0], "further_charges_may_be_stable": true, "transition_levels": [{"charges": "+1/0", "above_valence_band_eV": null, "below_conduction_band_eV": null}], "formation_energy_with_fermi_level_at_valence_band_top_eV": {"+3": 0.1, "+2": -0.05, "+1": -0.07, "0": null}, "formation_energy_with_fermi_level_in_mid_gap_eV": 1.03, "growth_for_these_energies": {"favours_the_defect": "most", "chemical_potentials_from_elements_at_0_K_eV": {"Sn": -0.42, "Ag": 0.0}, "in_equilibrium_with": ["the phases into which the crystal would decompose, in its place", "elemental Ag", "solid SnGeS₃ from the Materials Project", "solid Ag₂GeS₃ from our own calculations"]}, "opposite_growth": {"chemical_potentials_from_elements_at_0_K_eV": {"Sn": -0.47, "Ag": -0.01}, "in_equilibrium_with": ["the phases into which the crystal would decompose, in its place", "solid SnS from the Materials Project", "solid Ag₂GeS₃ from our own calculations", "solid Sn₂S₃ from the Materials Project", "solid Ag₈GeS₆ from the Materials Project"], "adds_to_formation_energy_eV": 0.04}}, "structure": {"cell": {"a": 9.177, "b": 6.549, "c": 6.229}, "sites": [["Ag", "4b", 0.2464, 0.2007, 0], ["Sn", "2a", 0, 0.7357, 0.0324], ["Ge", "2a", 0, 0.3385, 0.4964], ["S", "2a", 0, 0.347, 0.1324], ["S", "2a", 0, 0.663, 0.6123], ["S", "4b", 0.2037, 0.1863, 0.5945]], "relaxed_in": "r²SCAN", "starting_structure": "a calculated one from the Alexandria database"}, "ground_state": {"method": "r²SCAN", "program": "our DFT code", "energy_above_hull_meV_per_atom": 11, "magnetic_order": "none"}, "notes_on_the_results": {"notes": ["Aligned by the mean electrostatic potential, HSE06's valence-band top lies 0.27 eV below r²SCAN's, and its conduction-band bottom 0.15 eV above r²SCAN's, whose gap is 1.77 eV with the supercell's settings. These values leave out spin–orbit coupling, which narrows the ground state's gap by 0.02 eV. Unless it is said below, a deep level stays put while those edges move, so its depth changes by that edge's shift.", "The level (+1/0) isn't settled: at a charge of 0, its electron might trap itself in so polar a crystal, and no distortion that would trap it was calculated. It isn't known whether the defect can turn negative.", "At a charge of +1, it has 5 S at 2.74 to 3.17 Å, where Ag had 4 S at 2.56 to 2.64 Å, and lies 0.3 Å off the site.", "These energies put the crystal 11 meV per atom above its competing phases of other formulas, which is within the functional's error, so it is taken as level with them, which narrows the chemical potentials' range or fixes them.", "These further numbers aren't settled. With a calculated band mass of 0.68 free-electron masses, a hydrogen-like model would bind the electron at a charge of 0 by roughly 0.047 eV.", "These numbers aren't settled, and are only for information. With the Fermi level at the valence-band top, the formation energy came out at 2.08 eV or less at a charge of 0. A bound isn't a run's energy, but that of the next charge with a weakly bound carrier added.", "With the Fermi level less than 0.07 eV above the valence-band top its energy is below zero, so it would form until it had pushed the Fermi level back."], "on_the_method": {"known_error": "This sort of defect wasn't checked systematically, but donors' levels deeper than 0.1 eV were 0.4 eV from measured ones on average, and anion vacancies' 0.6 eV; formation energies were 0.5 eV off for Schottky and Frenkel pairs, nearly all in halides, and a like calculation of neutral oxygen vacancies was 0.8 eV off."}}, "run_times": {"this_property": ["Our DFT code, r²SCAN single point (16 atoms, 24 k-points): 12 s on 4 vCPUs (AMD EPYC).", "Our DFT code, HSE06 single point with band energies (16 atoms, 24 k-points, bands at 9 k-points): 3.4 min on 16 vCPUs (AMD EPYC).", "Our DFT code, r²SCAN single point with band energies (16 atoms, 64 k-points, bands at 4 k-points): 21 s on 4 vCPUs (Intel Xeon).", "Our DFT code, r²SCAN DFPT Γ-point phonons, permittivity and Born charges with their ground state (16 atoms, 36 k-points, 567-point k-mesh for the density and further k-points of its own for the field's response): 5.6 min on 16 vCPUs (AMD EPYC).", "pydefect, finite-size charge corrections, 15 runs: 2 to 3 s each on 4 vCPUs (AMD EPYC), summing to 34 s.", "Its runs, timed or not, include those on the perfect crystal, and any on an element, but not those behind its hull of competing phases."]}}